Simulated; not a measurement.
{"formula": "La5ScMg2", "space_group": "I4/mmm", "property": "a calculation that gave no result", "of": {"calculation": "the spins' linear response", "settings": {"transition": "Néel", "functional": "r2SCAN"}}, "method": {"name": "the spins' linear response, for the crystal as relaxed in r²SCAN", "program": "dft"}, "caution": "The crystal's structure or ground state is in some doubt; see the notes after the results.", "structure": {"cell": {"a": 8.191, "c": 7.817}, "sites": [["La", "2a", 0, 0, 0], ["La", "8f", 0.25, 0.25, 0.25], ["Sc", "2b", 0, 0, 0.5], ["Mg", "4c", 0, 0.5, 0]], "relaxed_in": "r²SCAN", "starting_structure": "a calculated one from the Alexandria database"}, "ground_state": {"method": "r²SCAN", "program": "dft", "energy_above_hull_meV_per_atom": 94, "magnetic_order": "antiferromagnetic", "kind_of_order_is_decided_in_this_method": false}, "notes_on_the_results": {"notes": ["The calculation in r²SCAN gave no ordering temperature. In this calculation the moments die, so there is nothing to couple.", "The remaining notes are on the crystal's structure and ground state.", "The magnetic order is undecided, since the lowest states are too close to rank with confidence. Only some starts reach its moments, and DFT often gives such a metal moments that the real one lacks, so this one's may not be real."]}, "run_times": {"this_calculation": ["r²SCAN single point (16 atoms, 36 k-points, spin-polarised, light settings): 56 s on 4 vCPUs (Intel Xeon)."]}}